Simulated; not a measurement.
{"material": "Ni2HfSb", "space_group": "P6_3/mmc (194)", "method": "Plane-wave PAW DFT in our DFT code, on a perfect, fully ordered crystal, which may really be disordered, or stable only at another pressure or temperature. The main method, r²SCAN, relaxed it at 0 K within its space group, and searched its primitive cell for a lower electronic or magnetic state. Its Fermi surface is in r²SCAN, PBEsol, LAK (the meta-GGA of Lebeda, Aschebrock and Kümmel), HSE06 and r²SCAN with spin–orbit coupling, all from that structure and any moments, with no further search. Spin–orbit coupling is left out unless it's named. The interpolated bands were cut into sheets at a row of energies, for a thermal mean at 295 K, and Chambers's formula was summed over the electrons' semiclassical orbits on them, without magnetic breakdown. Except in any section on phonons, the scattering isn't calculated. Every state is assumed to have either the same mean free path λ or the same relaxation time, whose size then cancels from the weak-field Hall coefficient.", "definitions": "The Hall tensor R is that of E = (R B) × J, and is negative for electrons. Its mean is a third of its trace. The Hall density is 1/|eR|, from that mean, and counts the carriers only for a single round pocket. ρλ is the resistivity times an equal path, and its mean is that of the mean conductivity. The Hall mobility is the size of the mean R over the mean resistivity, so in an anisotropic metal it mixes directions. It's left out where the anisotropy is extreme, or puts it above the mobility for every choice of axes. The ballistic conductance is per area of the named plane. x lies along a, y in the plane of a and b, and z at right angles to both.", "tests": "Our tests, as shares of a Hall tensor's largest component (or of 0.5e-10 m³/C, if that is more), for assumed scattering: in the main method, finer meshes and sheets moved about 4,000 metals' tensors at 0 K by a median 0.3%, about one in 100 by over 10%, and the worst by 56%. Our own sum over the triangles stands in for the orbits where the usual sheets failed, where ρλ differs over tenfold between directions, or where the tensors at 0 and 295 K lie very far apart. In PBEsol, VASP with BoltzTraP2 repeated 131 cells of up to 8 atoms within a median 2.5% for equal paths and 5% for equal times, though a tenth were over about 20% off, and the worst 73%. The finer settings moved the mean transverse magnetoresistance at 100 T nm by a median 0.3% of itself and up to 20%, where it's over 0.001%. HSE06's k-mesh is twice as coarse as the others', and neither it nor the phonons' meshes were tested.", "lab_check": "Our Hall coefficients missed their lab check, which was fixed beforehand for equal paths. In 15 nonmagnetic compounds at room temperature, two of them silicides and none an aluminide, the main method's differed from the measured ones by a median 59%, with one sign wrong, and 5 of 14 elements' signs were wrong too. For equal times the compounds' differed by 57%, with no sign wrong. With the phonons' own scattering they differed by 39%, with no sign wrong, in the 14 that gave a value. Most of the measurements are of films or were read off figures, and three doubtful ones were left out. Other studies of three of our worst misses, which we looked for only afterwards, differ from those used by up to tenfold and lie nearer to ours, so these figures may overstate our errors up to twofold.", "doubts": ["Some of these results are doubtful; see the notes after them."], "with_the_phonons'_scattering": "Its phonons weren't calculated, so its stability is unchecked too.", "Hall_coefficient_at_295_K_for_assumed_scattering_1e-10_m3_C": {"r²SCAN": {"equal_mean_free_paths": {"field along a": 2.16, "field along c": 5.06, "mean": 3.13}, "equal_relaxation_times": {"field along a": 3.93, "field along c": 8.42, "mean": 5.43}}, "PBEsol": {"equal_mean_free_paths": {"field along a": 2.33, "field along c": 4.99, "mean": 3.21}, "equal_relaxation_times": {"field along a": 3.81, "field along c": 8.26, "mean": 5.29}}, "LAK": {"equal_mean_free_paths": {"field along a": 2.91, "field along c": 5.0, "mean": 3.61}, "equal_relaxation_times": {"field along a": 4.83, "field along c": 8.18, "mean": 5.94}}, "HSE06": {"equal_mean_free_paths": {"field along a": 2.54, "field along c": 5.29, "mean": 3.46}, "equal_relaxation_times": {"field along a": 3.95, "field along c": 7.33, "mean": 5.07}}, "r²SCAN with spin–orbit coupling": {"equal_mean_free_paths": {"field along a": 2.18, "field along c": 4.98, "mean": 3.12}, "equal_relaxation_times": {"field along a": 4.31, "field along c": 8.28, "mean": 5.63}}}, "its_mean_for_equal_paths": {"sign": "All 5 methods with a value have it positive, though they share that assumption.", "range_across_methods_1e-10_m3_C": 0.49, "as_percent_of_their_mean_size": 15.0}, "from_that_mean": {"r²SCAN": {"sign": "as of holes", "Hall_density_1e22_per_cm3": 2.0, "Hall_density_per_atom": 0.31, "Hall_mobility_for_each_nm_of_path_cm2_V_s": 2.06}, "PBEsol": {"sign": "as of holes", "Hall_density_1e22_per_cm3": 1.94, "Hall_density_per_atom": 0.302, "Hall_mobility_for_each_nm_of_path_cm2_V_s": 2.13}, "LAK": {"sign": "as of holes", "Hall_density_1e22_per_cm3": 1.73, "Hall_density_per_atom": 0.269, "Hall_mobility_for_each_nm_of_path_cm2_V_s": 2.32}, "HSE06": {"sign": "as of holes", "Hall_density_1e22_per_cm3": 1.81, "Hall_density_per_atom": 0.281, "Hall_mobility_for_each_nm_of_path_cm2_V_s": 2.21}, "r²SCAN with spin–orbit coupling": {"sign": "as of holes", "Hall_density_1e22_per_cm3": 2.0, "Hall_density_per_atom": 0.312, "Hall_mobility_for_each_nm_of_path_cm2_V_s": 1.99}}, "by_band_in_r²SCAN_for_equal_paths": {"about": "The bands near the Fermi level, upwards in energy, but for those with next to no part. Two that a screw axis sticks together on a face of the zone count as one.", "bands": [{"percent_of_the_conductivity": 6.5, "part_of_the_mean_Hall_coefficient_1e-10_m3_C": 0.871}, {"percent_of_the_conductivity": 23.9, "part_of_the_mean_Hall_coefficient_1e-10_m3_C": 1.14}, {"percent_of_the_conductivity": 69.5, "part_of_the_mean_Hall_coefficient_1e-10_m3_C": 1.12}]}, "magnetoresistance": {"about": "The rise of the resistivity in a field, in % and to no finer than 0.001, for equal paths. It depends only on the field times the path. A mean is over fields and currents along x, y and z. These values have no lab check.", "transverse_mean": {"r²SCAN": {"100 T nm": 1.5, "1000 T nm": 35.0}, "PBEsol": {"100 T nm": 1.5, "1000 T nm": 34.0}, "LAK": {"100 T nm": 1.4, "1000 T nm": 33.0}, "HSE06": {"100 T nm": 1.2, "1000 T nm": 28.0}, "r²SCAN with spin–orbit coupling": {"100 T nm": 1.3, "1000 T nm": 38.0}}, "longitudinal_mean": {"r²SCAN": {"100 T nm": 0.44, "1000 T nm": 11.0}, "PBEsol": {"100 T nm": 0.42, "1000 T nm": 10.0}, "LAK": {"100 T nm": 0.39, "1000 T nm": 10.0}, "HSE06": {"100 T nm": 0.38, "1000 T nm": 8.7}, "r²SCAN with spin–orbit coupling": {"100 T nm": 0.36, "1000 T nm": 11.0}}, "in_r²SCAN_at_100_T_nm": {"field along x": {"current along x": 0.26, "current along y": 0.33, "current along z": 3.2}, "field along y": {"current along x": 0.33, "current along y": 0.25, "current along z": 3.2}, "field along z": {"current along x": 1.1, "current along y": 1.1, "current along z": 0.8}}}, "Fermi_surface": {"r²SCAN": {"rho_lambda_1e-16_ohm_m2": {"along a": 12.0, "along c": 32.2, "mean": 15.2}, "mean_speed_1e5_m_s": 3.54, "ballistic_conductance_1e15_S_m2": {"(0001)": 0.326, "(10-10)": 0.567, "(11-20)": 0.569, "(10-11)": 0.535}}, "PBEsol": {"rho_lambda_1e-16_ohm_m2": {"along a": 11.9, "along c": 32.7, "mean": 15.1}, "mean_speed_1e5_m_s": 3.36, "ballistic_conductance_1e15_S_m2": {"(0001)": 0.325, "(10-10)": 0.571, "(11-20)": 0.575, "(10-11)": 0.539}}, "LAK": {"rho_lambda_1e-16_ohm_m2": {"along a": 12.3, "along c": 33.3, "mean": 15.5}, "mean_speed_1e5_m_s": 3.5, "ballistic_conductance_1e15_S_m2": {"(0001)": 0.318, "(10-10)": 0.556, "(11-20)": 0.557, "(10-11)": 0.525}}, "HSE06": {"rho_lambda_1e-16_ohm_m2": {"along a": 11.7, "along c": 48.1, "mean": 15.7}, "mean_speed_1e5_m_s": 5.06, "ballistic_conductance_1e15_S_m2": {"(0001)": 0.27, "(10-10)": 0.571, "(11-20)": 0.574, "(10-11)": 0.53}}, "r²SCAN with spin–orbit coupling": {"rho_lambda_1e-16_ohm_m2": {"along a": 12.1, "along c": 38.3, "mean": 15.7}, "mean_speed_1e5_m_s": 3.48, "ballistic_conductance_1e15_S_m2": {"(0001)": 0.289, "(10-10)": 0.557, "(11-20)": 0.561, "(10-11)": 0.523}}}, "at_0_K": {"Hall_coefficient_1e-10_m3_C": {"r²SCAN": {"equal_mean_free_paths": {"field along a": 3.49, "field along c": 4.9, "mean": 3.96}, "equal_relaxation_times": {"field along a": 4.0, "field along c": 8.52, "mean": 5.51}}}, "largest_change_of_a_component_with_finer_meshes_and_sheets_in_r²SCAN": {"equal_mean_free_paths": {"1e-10_m3_C": 0.017, "percent_of_the_largest_component": 0.3}, "equal_relaxation_times": {"1e-10_m3_C": 0.017, "percent_of_the_largest_component": 0.2}}}, "copper_calculated_likewise": {"Hall_coefficient_at_295_K_1e-10_m3_C": {"with_the_phonons'_scattering": {"r²SCAN": -0.399, "PBEsol": -0.389, "RPBE": -0.477}, "equal_mean_free_paths": {"r²SCAN": -0.357, "PBEsol": -0.358, "LAK": -0.35, "HSE06": -0.375}, "equal_relaxation_times": {"r²SCAN": -0.452, "PBEsol": -0.453, "LAK": -0.444, "HSE06": -0.472}}, "transverse_magnetoresistance_at_100_T_nm_percent": {"r²SCAN": 0.027, "PBEsol": 0.027, "LAK": 0.027, "HSE06": 0.028}}, "structure_in_r²SCAN": {"conventional_cell": {"lengths_A": [4.1788, 4.1788, 8.228], "angles_deg": [90.0, 90.0, 120.0]}, "primitive_vectors_A": [[4.1788, 0.0, 0.0], [-2.0894, 3.619, 0.0], [0.0, 0.0, 8.228]], "fractional_sites": [["Ni", 0.3333, 0.6667, 0.5966], ["Ni", 0.6667, 0.3333, 0.0966], ["Ni", 0.6667, 0.3333, 0.4034], ["Ni", 0.3333, 0.6667, 0.9034], ["Hf", 0.3333, 0.6667, 0.25], ["Hf", 0.6667, 0.3333, 0.75], ["Sb", 0.0, 0.0, 0.0], ["Sb", 0.0, 0.0, 0.5]]}, "notes_on_the_results": {"doubts": ["In HSE06 the program warned of a possible lower state, with a gap or unpaired spins, though true metals can get that warning too. None was searched for.", "In r²SCAN its ρλ differs 2.7-fold between directions, so a polycrystal's Hall coefficient can lie far from this mean."]}, "run_times": ["r²SCAN relaxation of the crystal, with a search for lower electronic states, in our DFT code (8 atoms): 61 s on 32 vCPUs (AMD EPYC).", "r²SCAN Fermi sheets at 295 K, with their orbits in a magnetic field, in our DFT code (8 atoms): 142 s on 16 vCPUs (Intel Xeon).", "r²SCAN Fermi sheets at 0 K, with their orbits in a magnetic field, in our DFT code, 2 runs (8 atoms): 17 to 59 s each on 16 vCPUs (AMD EPYC, AMD EPYC 9755).", "PBEsol Fermi sheets at 295 K, with their orbits in a magnetic field, in our DFT code (8 atoms): 68 s on 16 vCPUs (Intel Xeon).", "LAK Fermi sheets at 295 K, with their orbits in a magnetic field, in our DFT code (8 atoms): 84 s on 16 vCPUs (Intel Xeon).", "HSE06 Fermi sheets at 295 K, with their orbits in a magnetic field, in our DFT code (8 atoms): 117 s on 16 vCPUs (Intel Xeon).", "r²SCAN with spin–orbit coupling Fermi sheets at 295 K, with their orbits in a magnetic field, in our DFT code (8 atoms): 92 s on 16 vCPUs (AMD EPYC)."]}